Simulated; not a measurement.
{"formula": "Li3Ag3P2S8", "space_group": "P1", "property": "refractive index and optical absorption", "method": {"name": "r²SCAN by independent particles, moved to HSE06's gap, without excitons, local fields, phonons or spin–orbit coupling", "program": "dft", "known_error": "In our tests on 54 crystals with direct gaps over 1.2 eV, it missed the refractive index measured below the gap by 3% on average, while Abbe numbers were about a quarter too high, and absorption near the edge was often only half the measured."}, "notes": ["The onsets share the error of HSE06's gap. In our tests on 80 compounds of Cu or Ag, HSE06 missed the measured gap by 0.35 eV on average, and was usually too narrow.", "The remaining notes are on the crystal's structure and ground state.", "r²SCAN puts Cu's and Ag's filled d levels too high, so such a compound's gap is typically 0.6 to 1.1 eV too narrow, and can close."], "values": {"refractive_index_at_long_wavelengths": 2.26, "electronic_permittivity": 5.11, "refractive_index_at_589_nm": 2.36, "refractive_index_at_589_nm_by_polarisation": {"nearly perpendicular to the ac plane": 2.32, "at 4° from a": 2.38, "along c": 2.4}, "birefringence_at_long_wavelengths": 0.056, "birefringence_at_589_nm": 0.077, "abbe_number": 16, "onset_of_direct_absorption_at_1_per_μm_eV": 3.54, "onset_above_band_gap_eV": 0.23, "onset_of_direct_absorption_at_10_per_μm_eV": 3.93, "direct_absorption_at_589_nm_per_μm": 0, "efficiency_of_an_ideal_solar_cell_0.5_μm_thick_by_direct_absorption_percent": 1.2}, "structure": {"cell": {"a": 6.412, "b": 6.635, "c": 7.706, "alpha": 89.82, "beta": 89.88, "gamma": 89.76}, "sites": [["Li", "1a", 0, 0, 0], ["Li", "1a", 0.0028, 0.9939, 0.4897], ["Li", "1a", 0.5059, 0.6223, 0.5012], ["Ag", "1a", 0.5, 0.1545, 0.2443], ["Ag", "1a", 0.5162, 0.6159, 0.9873], ["Ag", "1a", 0.989, 0.4504, 0.7387], ["P", "1a", -0.0012, 0.4931, 0.247], ["P", "1a", 0.4929, 0.1185, 0.7418], ["S", "1a", 0.3178, 0.5007, 0.2548], ["S", "1a", 0.3797, 0.9804, 0.9618], ["S", "1a", 0.3827, 0.9696, 0.527], ["S", "1a", 0.3876, 0.4108, 0.735], ["S", "1a", 0.8131, 0.1043, 0.7438], ["S", "1a", 0.882, 0.6424, 0.4602], ["S", "1a", 0.8946, 0.2008, 0.246], ["S", "1a", 0.9026, 0.6414, 0.0253]], "relaxed_in": "r²SCAN", "starting_structure": "a guess, made by putting other elements into another crystal's structure, and relaxing or resizing it with learned potentials"}, "ground_state": {"method": "r²SCAN", "program": "dft", "energy_above_hull_meV_per_atom": 1, "magnetic_order": "none"}, "notes_on_the_results": {"notes": ["Every transition is moved up by 0.75 eV, which makes the least direct gap 3.31 eV, as in HSE06. That is also its band gap.", "The transition across r²SCAN's least direct gap, at Γ, is weak: its Kane energy 2|p|²/m is 0.38 eV, as a mean over polarisations. The first transition at that point whose mean Kane energy is 1 eV or more lies 0.57 eV higher.", "Some polarisation reaches 1 per μm at 3.47 eV, and at 3.61 eV all of them do, a spread of 0.14 eV. The first polarisation lies at 24° from c and the last at 14° from a, 86° apart.", "Up to 10 eV, the mean ε₂, smoothed by 0.1 eV, has peaks of 6.6 at 5.4 eV and 7.4 at 9.2 eV."]}, "run_times": {"this_property": ["HSE06 single point with band energies (16 atoms, 36 k-points, bands at 9 k-points): 61 s on 16 vCPUs (Intel Xeon).", "r²SCAN single point with independent-particle optics (16 atoms, 54 k-points, 125 bands, k·p interpolation between the k-points): 3.9 min on 4 vCPUs (Intel Xeon).", "r²SCAN single point with independent-particle optics (16 atoms, 54 k-points, 1 k-point for the optics, 30 empty bands): 2.0 min on 4 vCPUs (Intel Xeon).", "Together these used 40 vCPU-minutes."]}}